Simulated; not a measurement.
{"series": "Sc on La's site in different crystals", "what_changes": "the host, in order of its band gap", "about": "These values are gathered from the members' own records, and the series may have further members that aren't given here. A pair of members is compared in the methods that have both. The methods disagree on it if two put it in opposite orders, each by more than any stated margin, and it's otherwise too close to tell if one is within that margin. Signs are counted likewise. A percentage is null where the mean size is within the margin. Agreement between methods doesn't show that they're right.", "quantities": [{"quantity": "the donor level, at which it stops being positive, in eV below the conduction-band bottom", "methods_and_checks": ["Each member is one guest atom in a supercell at one k-point, corrected for the cell's size, and usually by a larger cell in r²SCAN, which in narrow gaps has four. With VASP its structures were searched for in PBEsol and relaxed in r²SCAN, with rVV10 where that is named. The hybrids HSE06 and DD-RSH-CAM, in our DFT code, start mainly from those and from each other's, and r²SCAN's levels are set against HSE06's band edges, so the three aren't independent. Spin–orbit coupling is left out. Where an element has several sites, members may be on different ones. A value that isn't settled is left out, and the members' own records have further doubts. On 104 measured levels r²SCAN was 14% of the gap off on average, which passed our mark. It missed on 3d metals on a site and in Ge. On 105 measured levels HSE06 was 13% of the gap off on average, which passed our mark. It missed on 3d metals on a site, on interstitials and in Ge. On 98 measured levels DD-RSH-CAM was 16% of the gap off on average, which passed our mark. It missed on 3d metals on a site, on interstitials, in Ge, on single acceptors, on interstitial hydrogen and on 3d metals. The tests of the method as it's run here weren't blind: the calculation, and our rules for which values count, were refined after results on those cases had been seen, though nothing was fitted to them. In earlier blind tests against measurement, all three passed our mark on hydrogen and missed it on single donors, and r²SCAN passed it on 3d metals and missed it on single acceptors. A level in the gap is never negative, so the tally of signs says nothing here."], "members": [{"member": "La2O3 (Ia-3)", "note": "It is (+2/0) in HSE06 and DD-RSH-CAM. It rests on a trapped carrier's orbital in r²SCAN.", "r²SCAN": 4.13, "HSE06": 4.02, "DD-RSH-CAM": 4.28}, {"member": "La2O3 (P-3m1)", "note": "It is (+2/0) in each method.", "r²SCAN": 4.45, "HSE06": 4.26, "DD-RSH-CAM": 4.47}, {"member": "LaAlO3 (R-3c)", "note": "It is (+2/0) in HSE06 and DD-RSH-CAM. It rests on a trapped carrier's orbital in r²SCAN. It has no larger supercell.", "r²SCAN": 4.77, "HSE06": 4.92, "DD-RSH-CAM": 5.09}], "agreement": {"margin": 0.05, "all methods": {"on_each_member's_sign": {"agree": 3, "disagree": 0}, "on_each_pair's_order": {"agree": 3, "disagree": 0}}, "HSE06 against r²SCAN": {"on_each_member's_sign": {"agree": 3, "disagree": 0}, "on_each_pair's_order": {"agree": 3, "disagree": 0}, "mean_difference": -0.05, "mean_absolute_difference_as_percent_of_the_mean_size": 3.4, "mean_absolute_difference_in_changes_between_members_as_percent_of_their_mean_size": 53.1}, "DD-RSH-CAM against r²SCAN": {"on_each_member's_sign": {"agree": 3, "disagree": 0}, "on_each_pair's_order": {"agree": 3, "disagree": 0}, "mean_difference": 0.163, "mean_absolute_difference_as_percent_of_the_mean_size": 3.7, "mean_absolute_difference_in_changes_between_members_as_percent_of_their_mean_size": 46.9}}}, {"quantity": "the acceptor level, at which it turns negative, in eV above the valence-band top", "methods_and_checks": ["Each member is one guest atom in a supercell at one k-point, corrected for the cell's size, and usually by a larger cell in r²SCAN, which in narrow gaps has four. With VASP its structures were searched for in PBEsol and relaxed in r²SCAN, with rVV10 where that is named. The hybrids HSE06 and DD-RSH-CAM, in our DFT code, start mainly from those and from each other's, and r²SCAN's levels are set against HSE06's band edges, so the three aren't independent. Spin–orbit coupling is left out. Where an element has several sites, members may be on different ones. A value that isn't settled is left out, and the members' own records have further doubts. On 104 measured levels r²SCAN was 14% of the gap off on average, which passed our mark. It missed on 3d metals on a site and in Ge. On 105 measured levels HSE06 was 13% of the gap off on average, which passed our mark. It missed on 3d metals on a site, on interstitials and in Ge. On 98 measured levels DD-RSH-CAM was 16% of the gap off on average, which passed our mark. It missed on 3d metals on a site, on interstitials, in Ge, on single acceptors, on interstitial hydrogen and on 3d metals. The tests of the method as it's run here weren't blind: the calculation, and our rules for which values count, were refined after results on those cases had been seen, though nothing was fitted to them. In earlier blind tests against measurement, all three passed our mark on hydrogen and missed it on single donors, and r²SCAN passed it on 3d metals and missed it on single acceptors. A level in the gap is never negative, so the tally of signs says nothing here."], "members": [{"member": "La2O3 (Ia-3)", "r²SCAN": 4.55, "HSE06": 4.65, "DD-RSH-CAM": 5.55}, {"member": "La2O3 (P-3m1)", "r²SCAN": 4.82, "HSE06": 4.89, "DD-RSH-CAM": 5.59}, {"member": "LaAlO3 (R-3c)", "note": "It has no larger supercell.", "r²SCAN": 4.86, "HSE06": 4.96, "DD-RSH-CAM": 5.71}], "agreement": {"margin": 0.05, "all methods": {"on_each_member's_sign": {"agree": 3, "disagree": 0}, "on_each_pair's_order": {"agree": 1, "disagree": 0, "too_close_to_tell": 2}}, "HSE06 against r²SCAN": {"on_each_member's_sign": {"agree": 3, "disagree": 0}, "on_each_pair's_order": {"agree": 2, "disagree": 0, "too_close_to_tell": 1}, "mean_difference": 0.09, "mean_absolute_difference_as_percent_of_the_mean_size": 1.9, "mean_absolute_difference_in_changes_between_members_as_percent_of_their_mean_size": 9.7}, "DD-RSH-CAM against r²SCAN": {"on_each_member's_sign": {"agree": 3, "disagree": 0}, "on_each_pair's_order": {"agree": 1, "disagree": 0, "too_close_to_tell": 2}, "mean_difference": 0.873, "mean_absolute_difference_as_percent_of_the_mean_size": 18.4, "mean_absolute_difference_in_changes_between_members_as_percent_of_their_mean_size": 74.2}}}, {"quantity": "formation energy from the elements at 0 K, with the Fermi level in mid-gap, in eV", "methods_and_checks": ["The guest comes from its element at 0 K, and any atom that it replaces returns to its own, so no compound limits their chemical potentials. The Fermi level is in the middle of HSE06's gap, and each method has its own lowest charge there. The elements have r²SCAN's structures and magnetic orders in each method, but for weak moments and moves worth under 0.05 eV, and any change that r²SCAN found in a larger supercell is added in each. Unless it's noted otherwise, the r²SCAN and rev-vdW-DF2 values are VASP's, shifted by our DFT code's difference from it on single points in r²SCAN. The HSE06 value comes from the same code and supercells as its levels, with no dispersion forces. The rev-vdW-DF2 value comes from single points in VASP on r²SCAN's structures and spins, at each charge within 0.5 eV of the lowest in r²SCAN. HSE06's and rev-vdW-DF2's formation energies haven't been checked against measurements."], "members": [{"member": "La2O3 (Ia-3)", "note": "HSE06's value rests on elemental La and Sc, and a hybrid is poorly suited to a metal with partly filled d bands.", "r²SCAN": 0.52, "HSE06": 0.54, "rev-vdW-DF2": 0.52}, {"member": "La2O3 (P-3m1)", "note": "HSE06's value rests on elemental La and Sc, and a hybrid is poorly suited to a metal with partly filled d bands.", "r²SCAN": 0.39, "HSE06": 0.28, "rev-vdW-DF2": 0.34}, {"member": "LaAlO3 (R-3c)", "note": "HSE06's value rests on elemental La and Sc, and a hybrid is poorly suited to a metal with partly filled d bands. It has no larger supercell.", "r²SCAN": 1.76, "HSE06": 1.55, "rev-vdW-DF2": 1.67}], "agreement": {"margin": 0.1, "all methods": {"on_each_member's_sign": {"agree": 3, "disagree": 0}, "on_each_pair's_order": {"agree": 3, "disagree": 0}}, "HSE06 against r²SCAN": {"on_each_member's_sign": {"agree": 3, "disagree": 0}, "on_each_pair's_order": {"agree": 3, "disagree": 0}, "mean_difference": -0.1, "mean_absolute_difference_as_percent_of_the_mean_size": 12.7, "mean_absolute_difference_in_changes_between_members_as_percent_of_their_mean_size": 16.8}, "rev-vdW-DF2 against r²SCAN": {"on_each_member's_sign": {"agree": 3, "disagree": 0}, "on_each_pair's_order": {"agree": 3, "disagree": 0}, "mean_difference": -0.0467, "mean_absolute_difference_as_percent_of_the_mean_size": 5.2, "mean_absolute_difference_in_changes_between_members_as_percent_of_their_mean_size": 6.6}}}]}